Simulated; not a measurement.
{"formula": "RbTl2NpF8", "space_group": "I-4m2", "property": "relaxed structure and formation energy", "method": {"name": "r²SCAN+U (U = 1 eV on Np)", "program": "dft", "known_error": "On 18 oxides and halides of Np and Pu in our tests, each left out of the fit of its elements' energies, it missed measured formation enthalpies by 0.04 eV per atom on average, but, partly against estimated enthalpies, it put some halides 0.05 to 0.27 too low."}, "notes": ["A learned potential took the relaxation's first steps, and DFT finished it. No distortion of lower symmetry was looked for, except any that an order of spins or orbitals brings, so the crystal may be unstable against one.", "The values with spin–orbit coupling rest on a further run, with no atom moved and the spins started along c. All the others leave it out.", "The hull is built from a list of measured and predicted phases of these elements, in the same method. Most of those were relaxed by a learned potential and then loosely by DFT, which in a few left the potential's cell as it was.", "The energies of the metals with a U, and of O₂, F₂ and Cl₂, each have a shift that is fitted to measured formation enthalpies.", "In our tests on halides, partly against estimated enthalpies, the method favoured trivalent Np too much, by up to 0.25 eV per atom, which bears on the energy above the hull.", "A label such as Tl1 counts that element's sites, in the structure's order.", "The formation energy is relative to bcc Rb, hcp Tl, Np's fitted energy and F₂'s fitted energy.", "Our list of phases has no other structure of this formula, so none was compared.", "The moments on neptunium are the spins alone, without the orbital moment, which opposes the spin and is usually as large or larger. The real moments on neptunium, and their order, may be quite different, or they may vanish.", "Neptunium has no stable isotope, so this crystal is radioactive.", "The formation energy isn't corrected for spin–orbit coupling.", "In our tests on NpO₂ and PuO₂, the gap in r²SCAN+U was 0.9 to 1.4 eV too narrow (against the measured gaps in McCleskey et al., J. Appl. Phys. 113, 013515, 2013).", "With spin–orbit coupling a gap in r²SCAN+U is usually too narrow, so it needn't be nearer the real one than the gap without.", "r²SCAN+U can choose the wrong magnetic order, or give one to a crystal that really has none."], "caution": "Some of these results are doubtful; see the notes after them.", "values": {"formation_energy_eV_per_atom": -2.96, "energy_above_hull_meV_per_atom": 69, "band_gap_eV": 1.09, "gap_is_direct": false, "least_direct_gap_eV": 1.12, "density_g_per_cm3": 6.44, "volume_Å3_per_atom": 18.98, "magnetic_order": "ferromagnetic", "kind_of_order_is_decided_in_this_method": false, "net_moment_μB_per_formula_unit": 2.0, "band_gap_with_spin_orbit_eV": 0.98, "dimensions_of_bonding": 3, "is_polar": false, "nearest_neighbours_Å": {"Np–F": 2.2, "Rb–F": 2.82, "Tl–F": 2.82}, "neighbours": {"Rb": "8 F at 2.82 Å [distorted RbF₈ cube]", "Tl1": "8 F at 2.82 Å [distorted TlF₈ cube]", "Tl2": "8 F at 2.84 Å [distorted TlF₈ cube]", "Np": "8 F at 2.20 Å [NpF₈ cube]", "F": "1 Np at 2.20 Å, 2 Tl at 2.82 and 2.84 Å and 1 Rb at 2.82 Å"}, "lowest_mixture_of_other_formulas": [{"formula": "Rb2NpF6", "space_group": "P-62m", "share_of_atoms": 0.375, "formation_energy_eV_per_atom": -3.612, "structure_is_by_analogy": true}, {"formula": "Tl3F5", "space_group": "Pnma", "share_of_atoms": 0.333, "formation_energy_eV_per_atom": -2.02, "structure_is_from": "Alexandria"}, {"formula": "TlNpF5", "space_group": "P2_1/c", "share_of_atoms": 0.292, "formation_energy_eV_per_atom": -3.431, "structure_is_by_analogy": true}], "energy_above_that_mixture_meV_per_atom": 69}, "structure": {"cell": {"a": 6.117, "c": 12.177}, "sites": [["Rb", "2a", 0, 0, 0], ["Tl", "2b", 0, 0, 0.5], ["Tl", "2c", 0, 0.5, 0.25], ["Np", "2d", 0, 0.5, 0.75], ["F", "16j", 0.2065, 0.2928, 0.6455]], "relaxed_in": "r²SCAN+U (U = 1 eV on Np)", "before_relaxation": {"source": "a calculated one from the Alexandria database", "space_group": "I-4m2", "cell": {"a": 6.214, "c": 12.29}, "sites": [["Rb", "2a", 0, 0, 0], ["Tl", "2b", 0, 0, 0.5], ["Tl", "2c", 0, 0.5, 0.25], ["Np", "2d", 0, 0.5, 0.75], ["F", "16j", 0.2053, 0.294, 0.6459]]}}, "notes_on_the_results": {"notes": ["The lowest orders that were compared lie within 1 meV per magnetic atom of each other, so in this method the crystal would order only below about 10 K, if at all, unless other pairs of spins couple more strongly.", "Through its 8 F, each Tl shares edges with 4 Tl and 4 Np. Through its 8 F, Np shares edges with 8 Tl. That count leaves out Rb.", "The magnetic order is undecided, since the lowest states are too close to rank with confidence.", "The gap depends on the order: in r²SCAN+U and on the same k-points, another state, with opposed spins and no net moment, has a gap that is 0.17 eV wider.", "An order of the f orbitals strains the crystal by up to 0.2%, which is averaged out in the structure that is given.", "Occupations of the f shells' natural orbitals, out of 1 for each spin, with U = 1 eV on Np: Np, majority 0.99 × 2, 0.18, 0.16 × 2, 0.12, 0.11 and minority 0.17, 0.12 × 2, 0.10, 0.07, 0.05 × 2. These 5f orbitals are found without spin–orbit coupling, which would mix them, so the real states are combinations of them.", "The electrons with a U may settle in several states, and this is the lowest that a search found in this cell. The orbitals with a U have less symmetry than the starting structure, and the atoms were free to follow.", "The band gap is indirect, from a point near k = (0.38, 0.01, 0) to the zone-boundary point k = (0, 0, 1). Both edges of the gap belong to the majority spin. The least direct gap within one spin lies at a point near k = (0.35, 0, 0). Here k is in the reciprocal axes of the conventional cell."]}, "run_times": {"relaxation_and_ground_state": ["The learned potential PET-OMat, first guess at the structure, which DFT may not use (12 atoms): 11 s on 4 vCPUs (AMD EPYC).", "r²SCAN+U single point, 15 runs: from 11 s (12 atoms, 32 k-points, light settings) to 71 s (24 atoms, 16 k-points, spin-polarised, light settings) on 4 vCPUs (Intel Xeon), summing to 9.4 min.", "r²SCAN+U single point, 2 runs (spin-polarised): 22 s (12 atoms, 36 k-points) and 23 s (24 atoms, 24 k-points, light settings) on 16 vCPUs (Intel Xeon).", "r²SCAN+U search for the lowest filling of the orbitals, 3 runs (12 atoms, 16 k-points, spin-polarised, light settings): 11 to 51 s each on 4 vCPUs (Intel Xeon), summing to 98 s.", "r²SCAN+U relaxation (12 atoms, 36 k-points, spin-polarised, 11 steps): 4.4 min on 4 vCPUs (Intel Xeon).", "r²SCAN+U relaxation, 5 runs (spin-polarised): from 23 s (12 atoms, 48 k-points, 2 steps) to 3.2 min (24 atoms, 108 k-points, 2 steps) on 16 vCPUs, summing to 6.0 min.", "r²SCAN+U single point with band energies, 3 runs (12 atoms, 6×6×6 k-mesh, spin-polarised): from 30 s (bands at 34 k-points) to 51 s (bands at 78 k-points) on 16 vCPUs (Intel Xeon), summing to 1.9 min.", "r²SCAN+U single point with band energies (12 atoms, 32 k-points, bands at 16 k-points, spin-polarised): 38 s on 4 vCPUs (Intel Xeon).", "r²SCAN+U+SOC single point with band energies, 2 runs (12 atoms, 32 k-points): 54 s (bands at 16 k-points) and 4.0 min (with a search for the band edges over many further k-points) on 16 vCPUs (Intel Xeon).", "Together these used 4.7 vCPU-hours."]}}